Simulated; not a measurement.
{"formula": "Ca4Mg4Fe3H22", "space_group": "P-43m", "property": "second-order optical susceptibility", "method": {"name": "r²SCAN perturbation theory to third order, for the electrons at low frequency with the ions held", "program": "The DFT code, with our own scripts for the figures over directions", "known_error": "In our tests on 17 crystals with gaps over 1.5 eV in r²SCAN, a main entry was typically 15% from the one measured with infrared light and at worst 3 times it, in NaNO₂, and small entries were far rougher."}, "notes": ["The response has local fields but no excitons, and keeps r²SCAN's own gap, which is about 2.0 eV on its k-mesh, though a mesh can miss the band edges.", "d is half of χ⁽²⁾, in Voigt's notation with x, y and z along a, b and c. Symmetry, and Kleinman's at low frequency, gives the entries that aren't listed, and all change sign in the inverted crystal.", "A powder's d is Kurtz and Perry's root mean square over orientations, which ignores phase matching. The largest d is a size, without its sign.", "Miller's ratio is the powder's d over the cube of the mean linear susceptibility.", "A direction in square brackets is a lattice vector's.", "The remaining notes are on the crystal's structure and ground state.", "The gap in r²SCAN is typically 20 to 30% too narrow, by our tests."], "structure": {"cell": {"a": 6.635}, "sites": [["Ca", "4e", 0.2075, 0.2075, 0.2075], ["Mg", "4e", 0.711, 0.711, 0.711], ["Fe", "3c", 0, 0.5, 0.5], ["H", "4e", 0.8712, 0.8712, 0.8712], ["H", "6g", 0.2363, 0.5, 0.5], ["H", "12h", 0.263, 0.5, 0]], "relaxed_in": "r²SCAN", "starting_structure": "a calculated one from the Materials Project"}, "values": {"powder_d_pm_per_V": 3.16, "largest_d_with_pump_and_harmonic_polarised_alike_pm_per_V": 4.32, "light_polarised_for_that_d": "along [111]", "d_pm_per_V": {"d14": -3.74}, "refractive_index": 2.086, "miller_ratio_pm_per_V": 0.084}, "ground_state": {"method": "r²SCAN", "program": "dft", "energy_above_hull_meV_per_atom": 0, "magnetic_order": "none"}, "run_times": {"this_property": ["r²SCAN DFPT Raman tensors and χ⁽²⁾ with their ground state (33 atoms, 4×4×4 k-mesh, further k-points of its own for the field's response): 42 s on 16 vCPUs (AMD EPYC)."]}}